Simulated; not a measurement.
{"formula": "CuCrZrS4", "space_group": "P2/m", "property": "altermagnetism and spin splitting", "method": {"name": "r²SCAN", "program": "dft", "known_error": "Its classing of a given order agreed with a second analysis for all 137 antiferromagnets in our tests, so it is as sure as the calculated order and structure."}, "notes": ["The remaining notes are on the crystal's structure and ground state.", "r²SCAN can choose the wrong magnetic order, or give one to a crystal that really has none."], "caution": "The crystal's structure or ground state is in some doubt; see the notes after the results.", "structure": {"cell": {"a": 5.878, "b": 3.573, "c": 6.109, "beta": 92.11}, "sites": [["Cu", "1a", 0, 0, 0], ["Cr", "1d", 0.5, 0, 0], ["Zr", "1h", 0.5, 0.5, 0.5], ["S", "2m", 0.2521, 0, 0.3124], ["S", "2n", 0.2595, 0.5, 0.8408]], "relaxed_in": "r²SCAN", "starting_structure": "a calculated one from the Materials Project"}, "values": {"is_altermagnet": false, "largest_spin_moment_within_a_sphere_μB": 2.74}, "ground_state": {"method": "r²SCAN", "program": "dft", "energy_above_hull_meV_per_atom": 75, "magnetic_order": "antiferromagnetic"}, "notes_on_the_results": {"notes": ["In the calculated order, spins are parallel out to 3.57 Å, and opposed in all of the Cr–Cr pairs at 5.88 Å and in all at 6.11 Å. The real crystal's pattern can be another.", "It isn't an altermagnet, since a translation takes one spin's atoms to the other's, which makes the two spins' bands the same at every k-point. None of the orders that were searched is one.", "The remaining notes are on the crystal's structure and ground state.", "The crystal lies 75 meV per atom above another structure of this formula, one from the Materials Project in space group Imma.", "Calculated moments can open a gap as narrow as this crystal's in one that is really a metal, as r²SCAN's do in TaSe₂, though a real gap may also be wider."]}}